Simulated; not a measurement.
{"formula": "Ru2MnSi", "space_group": "Fm-3m", "property": "relaxed structure and ground state", "method": {"name": "PBEsol", "program": "dft", "in_general": "The crystal is relaxed with density functional theory in a plane-wave PAW code, using PBEsol, a GGA functional, with spin. DFT starts from a learned potential's guess (PET-MAD or PET-OMat) where that lies near the starting structure, and from the starting structure too where the guess goes far. A few collinear magnetic orders are tried wherever a moment survives, and the relaxation keeps the starting symmetry unless such an order lowers it. All this is at 0 K, for perfectly ordered crystals, without zero-point energy, spin–orbit coupling, a Hubbard U or long-range dispersion forces."}, "structure": {"cell": {"a": 5.845}, "sites": [["Ru", "8c", 0.25, 0.25, 0.25], ["Mn", "4a", 0, 0, 0], ["Si", "4b", 0.5, 0.5, 0.5]], "relaxed_in": "PBEsol", "starting_structure": "a calculated one from the Materials Cloud three-dimensional crystals database, as copied in the data set Massive Atomic Diversity", "before_relaxation": {"space_group": "Fm-3m", "cell": {"a": 5.844}, "sites": [["Ru", "8c", 0.25, 0.25, 0.25], ["Mn", "4a", 0, 0, 0], ["Si", "4b", 0.5, 0.5, 0.5]]}}, "values": {"volume_Å3_per_atom": 12.48, "density_g_per_cm3": 9.48, "formation_energy_eV_per_atom": -0.451, "band_gap_eV": 0.0, "magnetic_order": "antiferromagnetic", "net_spin_moment_μB_per_formula_unit": 0.0, "largest_atomic_spin_moment_μB": 2.85}, "notes_on_the_results": {"notes": ["Relaxed Ru₂MnSi: space group Fm-3m, 4 atoms in the primitive cell, 12.48 Å³ per atom, 9.48 g/cm³", "Neighbours: Ru has 4 Mn at 2.53 Å, 4 Si at 2.53 Å and 6 Ru at 2.92 Å. Mn has 8 Ru at 2.53 Å and 6 Si at 2.92 Å. Si has 8 Ru at 2.53 Å and 6 Mn at 2.92 Å.", "Formation energy: −0.451 eV per atom, from hcp Ru (space group P6_3/mmc), α-Mn (space group I-43m, taken as ferrimagnetic, unlike the real metal) and Si (space group Fd-3m).", "Magnetism: antiferromagnetic, with no net moment. Spins are opposed in half of the Mn–Mn pairs at 4.13 Å and in all at 5.85 Å. The spins form alternating (111) layers, 3.4 Å apart. The moments within atomic spheres, whose radii are about 0.4 of each atom's shortest bond and so grow with it, are Ru ±0.08, Mn ±2.85 μB.", "This is the lowest state found from five collinear starts. On the structure relaxed from parallel spins, rougher runs with fewer k-points give the states these energies in meV per Mn, by the share of Mn–Mn pairs that are opposed: this order (half at 4.13 Å and all at 5.85 Å), −34; parallel, 0; 2/3 at 4.13 Å and none at 5.85 Å, +55; 2/3 at 4.13 Å and 1/3 at 5.85 Å, +70. With each relaxed and with the full k-points, this state lies 36 meV per Mn below parallel spins. The list leaves out the state without moments, which lies at +965.", "Band gap (PBEsol): none, so it is a metal. The density of states at the Fermi level, averaged over about 0.1 eV, is 0.59 per eV per atom."]}, "run_times": {"this_calculation": ["PBEsol single point, 9 runs: from 3 s (4 atoms, 6×6×6 k-mesh, spin-polarised) to 31 s (16 atoms, 216 k-points, spin-polarised, light settings) on 4 vCPUs, summing to 83 s.", "PBEsol relaxation, 2 runs (4 atoms, spin-polarised): 5 s (9×9×9 k-mesh, 5 steps) and 15 s (16×16×16 k-mesh, 4 steps) on 4 vCPUs.", "PBEsol relaxation (8 atoms, 392 k-points, spin-polarised, 4 steps): 15 s on 16 vCPUs (AMD EPYC).", "PBEsol single point with band energies (8 atoms, 864 k-points, bands at 213 k-points, spin-polarised): 12 s on 16 vCPUs (Intel Xeon).", "Together these used 14 vCPU-minutes."]}}